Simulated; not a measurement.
{"material": "ZnO with Na on 25% of the cation sites and Al on 25% of the cation sites, stress-free", "series": ["ZnO with 12 Na on cation sites and 12 X on cation sites, in a cell of 48 formula units, stress-free: the element X changes", "ZnO with n Na on cation sites and n Al on cation sites, in a cell of 48 formula units, stress-free: the number n changes"], "method": "Plane-wave PAW DFT in our DFT code, with static nuclei, in a neutral periodic cell of 48 formula units, Zn24Na12Al12O48. Structures were searched with the learned potential PET-MAD, which also proposed the steps, and relaxed on r²SCAN+rVV10's forces at the k-point (¼, ¼, ¼). Values in r²SCAN, PBEsol and LDA are each relaxed again in that functional, on its own lattice, and HSE06's are single points on the r²SCAN+rVV10 structures. Energies, gaps and charges are taken on four k-points that include Γ, after a search for lower electronic states, which also tries spin in the main method, and in the others if the gap is narrow. A gap is between the last filled and the first empty level there, a defect's included. The smooth cutoff is centred at 570 eV, or 510 eV in HSE06. The cell's size and c/a are free, and it keeps its hexagonal shape. The cations are in one fixed quasi-random arrangement. Coordinations are Hoppe's effective ones, with their weighted bond lengths. The dopants' and vacancies' sites aren't searched again in the reversed state, so it can differ in energy. Uniform reversal is a climbing elastic band on which the columns of atoms along c are held in step. The atoms are otherwise free. A barrier is its top over the starting state. That top wasn't tested for a second unstable direction, so a lower way may lie beside it. The polarisation is half the charge that a reversal moves along c, by Berry phases. Those phases, and the images' and the reversed state's energies, are at (¼, ¼, ¼). The steepest slope is the field along c at which the band's own path would run downhill throughout. Nothing is relaxed in a field, so it only estimates the intrinsic coercive field. Real films switch by nuclei and moving walls, at lower fields. The free path holds no atoms, and its barrier depends on the cell's size. It was searched with PET-MAD, on which its way between the saddles rests. The other methods have only the saddle that is highest in the main one.", "known_errors": ["The checks against measurements give mean differences, for r²SCAN+rVV10 unless another method is named. Our marks were set beforehand. A value's is in brackets, and changes between compositions or stresses have to be within 50% of their size, with 80% going the right way.", "The polarisation, against the remanent one of AlScN, AlBN, AlYN, AlGdN, GaScN and ZnMgO films: 7% off on 15 values (mark 10%); the changes are 37% off; 6 of 6 go the right way. This met our marks.", "The steepest slope of a uniform reversal's energy against its polarisation, in stress-free cells, against alloy films' coercive fields: 4.0 times as large on 9 values (mark 50%). This missed our marks. In clamped AlScN it's 6 times. Films switch by nuclei and moving walls.", "That slope's relative changes, against those of coercive fields: the changes are 39% off; 12 of 14 go the right way. This met our marks.", "Barriers have no measured values. Other dopants weren't checked, nor the effects of vacancies.", "VASP's r²SCAN+rVV10 differs by 1% on 6 barriers (of 228 meV per formula unit on average).", "In undoped crystals, on 24 barriers (of 409 meV per formula unit on average), the differences from the RPA are 3% for r²SCAN+rVV10, 4% for r²SCAN, 8% for PBEsol, 4% for LDA and 2% for HSE06.", "The free path is searched twice, the second time harder, and the lower sound one is kept. ", "Our DFT code warns that the Berry phases' mesh is coarse, but 2×2×4 k-points changed 7 polarisations by 0.2% at most.", "Another quasi-random arrangement of the dopants changed 12 uniform barriers by 4% on average, and 19 meV per formula unit at most."], "doubts": ["Some of these results are doubtful; see the notes after them."], "starting_state": {"r²SCAN+rVV10": {"a_A": 3.268, "c_A": 5.157, "c_over_a": 1.578, "mean_u": 0.3843, "least_and_most_buckling_of_a_column_A": [0.36, 0.82], "volume_per_cation_site_A3": 23.85, "by_element": {"Zn": {"coordination": 3.7, "bond_A": 1.961, "bader_charge_e": 1.28}, "Na": {"coordination": 4.0, "bond_A": 2.204, "bader_charge_e": 0.85}, "Al": {"coordination": 3.7, "bond_A": 1.774, "bader_charge_e": 2.56}, "O": {"coordination": 3.0, "bond_A": 1.892, "bader_charge_e": -1.49}}}, "gap_eV": {"r²SCAN+rVV10": 1.13, "HSE06": 2.2}}, "uniform_reversal": {"by the layered hexagonal structure": {"motion": "Each buckled layer flattens, and buckles the other way.", "barrier_meV_per_formula_unit": {"r²SCAN+rVV10": 51.2, "PBEsol": 52.7, "LDA": 37.6, "HSE06": 74.0}, "polarisation_uC_per_cm2": {"r²SCAN+rVV10": 79.1, "PBEsol": 79.0, "LDA": 81.4}, "steepest_slope_as_a_field_there_and_back_MV_per_cm": {"r²SCAN+rVV10": [15.1, 15.3], "PBEsol": [15.3, 16.2], "LDA": [12.9, 12.9]}, "reversed_state's_energy_meV_per_formula_unit": {"r²SCAN+rVV10": -9.8, "PBEsol": -9.5, "LDA": -9.6}, "r²SCAN+rVV10": {"note": "A structure on the way lies below both polar states, so they're only metastable against it.", "anions'_mean_travel_against_the_cations_A": 1.172, "effective_charge_of_an_anion_over_that_travel_e": -2.01, "images": {"charge_switched_uC_per_cm2": [0.0, -0.2, 0.0, 0.8, 4.1, 8.7, 14.2, 21.7, 30.6, 40.9, 51.8, 62.7, 62.8, 85.1, 98.2, 108.2, 118.7, 128.2, 136.4, 143.0, 148.6, 152.8, 156.0, 156.7, 157.1, 157.8, 158.2], "energy_meV_per_formula_unit": [0.0, 1.3, 1.7, -3.8, -1.0, 7.8, 20.4, 33.7, 44.1, 49.1, 50.9, 51.3, 51.3, 48.9, 46.6, 44.9, 43.4, 37.2, 26.2, 13.2, 0.7, -8.6, -12.5, -7.9, -2.7, -8.8, -9.8], "largest_force_left_eV_per_A": 0.08}}, "top": {"r²SCAN+rVV10": {"a_A": 3.458, "c_A": 4.368, "c_over_a": 1.263, "mean_u": 0.4743, "least_and_most_buckling_of_a_column_A": [0.06, 0.34], "volume_per_cation_site_A3": 22.61, "by_element": {"Zn": {"coordination": 4.1, "bond_A": 2.005, "bader_charge_e": 1.29}, "Na": {"coordination": 4.6, "bond_A": 2.224, "bader_charge_e": 0.85}, "Al": {"coordination": 4.2, "bond_A": 1.834, "bader_charge_e": 2.57}, "O": {"coordination": 3.6, "bond_A": 1.952, "bader_charge_e": -1.5}}}, "gap_eV": {"r²SCAN+rVV10": 1.35, "HSE06": 2.52}}}}, "lowest_free_path_found": {"search": "PET-MAD relaxed 10 paths, towards 1 reversed state. The one that was kept, by its r²SCAN+rVV10 top, began as the route by the layered hexagonal structure, taken by single columns. It has 14 high summits in PET-MAD, of which r²SCAN+rVV10 refined 1.", "barrier_meV_per_formula_unit": {"r²SCAN+rVV10": 23.8, "r²SCAN": 20.0, "PBEsol": 18.7, "LDA": 23.9, "HSE06": 16.8}, "PET-MAD": {"deepest_well_on_the_way_under_both_polar_states_meV_per_formula_unit": 7}, "r²SCAN+rVV10": {"barrier_eV_per_cell": 1.14, "barrier_over_the_lowest_uniform_one": 0.46, "columns_at_the_top": {"under a fifth of the way": 9, "on their way": 3, "over four fifths of the way": 12}}, "top": {"r²SCAN+rVV10": {"a_A": 3.308, "c_A": 5.111, "c_over_a": 1.545, "mean_u": 0.5134, "least_and_most_buckling_of_a_column_A": [-0.76, 0.82], "volume_per_cation_site_A3": 24.22, "by_element": {"Zn": {"coordination": 3.7, "bond_A": 1.961, "bader_charge_e": 1.28}, "Na": {"coordination": 4.0, "bond_A": 2.242, "bader_charge_e": 0.86}, "Al": {"coordination": 3.8, "bond_A": 1.775, "bader_charge_e": 2.56}, "O": {"coordination": 3.0, "bond_A": 1.891, "bader_charge_e": -1.5}}}, "gap_eV": {"r²SCAN+rVV10": 1.27, "HSE06": 2.41}}}, "changes": {"from": "ZnO, stress-free", "the barrier to uniform reversal by the layered hexagonal structure, in meV per formula unit": {"r²SCAN+rVV10": -56.4, "PBEsol": -69.0, "LDA": -86.8, "HSE06": -57.2, "methods_agree_on_the_sign": "yes among these, but there is no value in r²SCAN"}, "the barrier on the lowest free path found, in meV per formula unit": {"r²SCAN+rVV10": -43.1, "r²SCAN": -41.9, "PBEsol": -41.1, "LDA": -43.3, "HSE06": -38.9, "methods_agree_on_the_sign": "yes"}, "the polarisation that reverses by the layered hexagonal structure, in μC/cm²": {"r²SCAN+rVV10": -6.3, "PBEsol": -6.6, "LDA": -6.9, "methods_agree_on_the_sign": "yes among these, but there is no value in r²SCAN"}}, "r²SCAN+rVV10_structure_at_the_top_by_the_layered_hexagonal_structure": {"cell_A": [[10.373, 0.0, 0.0], [0.0, 11.978, 0.0], [0.0, 0.0, 8.736]], "fractional_positions": {"Zn": "0.0041 0.9800 0.9899; 0.1589 0.2458 0.9884; 0.0010 0.9864 0.4578; 0.1411 0.2483 0.4564; 0.9962 0.1540 0.7225; 0.1611 0.4088 0.7292; 0.0027 0.6685 0.2280; 0.0025 0.5053 0.4863; 0.9921 0.6697 0.7283; 0.3396 0.1893 0.2274; 0.5149 0.4174 0.2280; 0.5204 0.2585 0.5118; 0.5017 0.9474 0.2123; 0.5015 0.9165 0.7410; 0.8437 0.2489 0.9718; 0.6652 0.0031 0.4724; 0.8359 0.2484 0.4762; 0.6762 0.1565 0.7402; 0.8316 0.4120 0.7225; 0.6707 0.5002 0.9627; 0.8180 0.9158 0.2190; 0.6696 0.5074 0.4958; 0.8331 0.7528 0.4702; 0.6758 0.6825 0.7423", "Na": "0.9845 0.1514 0.2191; 0.1496 0.4185 0.2143; 0.1859 0.9057 0.2252; 0.1764 0.9302 0.7284; 0.3251 0.0160 0.9754; 0.3338 0.9995 0.4755; 0.3316 0.1872 0.7201; 0.5028 0.4330 0.7340; 0.3241 0.4765 0.0168; 0.3509 0.6433 0.7065; 0.6619 0.0019 0.9726; 0.8429 0.7454 0.9823", "Al": "0.9952 0.5002 0.9681; 0.1763 0.7380 0.9506; 0.1700 0.7501 0.5132; 0.5096 0.2623 0.9630; 0.4880 0.7413 0.9947; 0.3298 0.6508 0.2520; 0.3271 0.4219 0.4709; 0.5026 0.7537 0.4647; 0.6669 0.1792 0.2164; 0.8285 0.4249 0.2254; 0.6632 0.6607 0.2244; 0.8347 0.9203 0.7259", "O": "0.9860 0.9693 0.2198; 0.1643 0.2398 0.2189; 0.9847 0.1554 0.4658; 0.1485 0.4181 0.4557; 0.9784 0.9944 0.6994; 0.1379 0.2526 0.6984; 0.9959 0.1551 0.9567; 0.1312 0.4144 0.9584; 0.9666 0.5089 0.1884; 0.1806 0.7106 0.2086; 0.0177 0.6719 0.4709; 0.1541 0.8886 0.4727; 0.9845 0.5052 0.7381; 0.1669 0.7306 0.7245; 0.0302 0.6504 0.9654; 0.1562 0.8811 0.9682; 0.3503 0.0302 0.2224; 0.5195 0.2537 0.1986; 0.3405 0.2687 0.4560; 0.5159 0.4235 0.4588; 0.3672 0.0104 0.7142; 0.5328 0.2541 0.7467; 0.3472 0.2176 0.9723; 0.5203 0.4120 0.9871; 0.3442 0.5029 0.2575; 0.4930 0.7099 0.2324; 0.3345 0.7016 0.4592; 0.5258 0.8942 0.4276; 0.3167 0.4765 0.6521; 0.5180 0.7556 0.6999; 0.3374 0.6749 0.9838; 0.5021 0.8835 0.9961; 0.6768 0.0268 0.2192; 0.8064 0.2758 0.2150; 0.6657 0.1729 0.4395; 0.8358 0.4269 0.4440; 0.6793 0.9963 0.7061; 0.8273 0.2537 0.7131; 0.6651 0.1864 0.9907; 0.8409 0.4224 0.9787; 0.6863 0.5119 0.2128; 0.8142 0.7386 0.2283; 0.6512 0.6700 0.4419; 0.8237 0.9123 0.4820; 0.6916 0.5225 0.7240; 0.8357 0.7613 0.7041; 0.6377 0.6671 0.9954; 0.8381 0.9172 0.9339"}}, "notes_on_the_results": {"doubts": ["In r²SCAN, the reversed state of the route by the layered hexagonal structure had 1 of its 24 columns turn back. It ended with a mean buckling of 0.58 Å the reversed way, 0 columns flat, and its atoms 0.22 Å rms sideways from their sites."]}, "run_times": ["one route's r²SCAN+rVV10 relaxations and elastic bands in our DFT code, with starts and steps from PET-MAD (96 atoms): 4,324 s on 8 vCPUs (Intel Xeon 6975P-C).", "a search for paths with PET-MAD, and its r²SCAN+rVV10 saddles in our DFT code, 2 runs (96 atoms): 3,098 to 6,609 s each on 16 vCPUs (AMD EPYC 9755).", "r²SCAN+rVV10 single points in our DFT code, with a search for lower electronic states and Bader charges (96 atoms): 636 s on 8 vCPUs (AMD EPYC 9755).", "the phases, bands and saddle relaxed again in r²SCAN, in our DFT code, with steps from PET-MAD (96 atoms): 443 s on 8 vCPUs (AMD EPYC 9755).", "r²SCAN single points in our DFT code, with a search for lower electronic states (96 atoms): 110 s on 8 vCPUs (AMD EPYC 9755).", "the phases, bands and saddle relaxed again in PBEsol, in our DFT code, with steps from PET-MAD (96 atoms): 833 s on 8 vCPUs (AMD EPYC 9755).", "PBEsol single points in our DFT code, with a search for lower electronic states (96 atoms): 252 s on 8 vCPUs (AMD EPYC 9755).", "the phases, bands and saddle relaxed again in LDA, in our DFT code, with steps from PET-MAD (96 atoms): 895 s on 8 vCPUs (AMD EPYC 9755).", "LDA single points in our DFT code, with a search for lower electronic states (96 atoms): 120 s on 8 vCPUs (AMD EPYC 9755).", "HSE06 single points in our DFT code, with a search for lower electronic states (96 atoms): 40 s on one H100.", "r²SCAN+rVV10 single points in our DFT code, with a search for lower electronic states and Berry phases (96 atoms): 404 s on 8 vCPUs (AMD EPYC 9755).", "PBEsol single points in our DFT code, with a search for lower electronic states and Berry phases (96 atoms): 256 s on 8 vCPUs (AMD EPYC 9755).", "LDA single points in our DFT code, with a search for lower electronic states and Berry phases (96 atoms): 271 s on 8 vCPUs (AMD EPYC 9755)."]}